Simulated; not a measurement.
{"formula": "NaPb2IO6", "space_group": "Fm-3m", "property": "elastic stiffness", "method": {"name": "r²SCAN, from the stresses under small strains with the atoms relaxed, at 0 K", "program": "dft", "known_error": "In our tests of r²SCAN on semiconductors and insulators without moments, the bulk modulus was typically 6% from the measured one (167 crystals), and the shear modulus 4%, mostly too high (57)."}, "notes": ["The values leave out spin–orbit coupling.", "The remaining notes are on the crystal's structure and ground state.", "A real form can lie above another if it is made at high pressure or temperature. DFT can also misrank two forms, as r²SCAN puts rutile above anatase, and hcp Co above bcc.", "The gap in r²SCAN is typically 20 to 30% too narrow, by our tests.", "With spin–orbit coupling a gap in r²SCAN is usually too narrow, so it needn't be nearer the real one than the gap without."], "caution": "Some of these results are doubtful; see the notes after them.", "structure": {"cell": {"a": 8.165}, "sites": [["Na", "4a", 0, 0, 0], ["Pb", "8c", 0.25, 0.25, 0.25], ["I", "4b", 0.5, 0.5, 0.5], ["O", "24e", 0.2707, 0, 0]], "relaxed_in": "r²SCAN", "starting_structure": "a calculated one from the Materials Project"}, "values": {"bulk_modulus_GPa": null, "shear_modulus_GPa": null, "young_modulus_GPa": null, "poisson_ratio": null, "elastically_stable": null, "elastic_constants_GPa": null, "density_g_per_cm3": 8.06}, "ground_state": {"method": "r²SCAN", "program": "dft", "energy_above_hull_meV_per_atom": 31, "magnetic_order": "none"}, "notes_on_the_results": {"notes": ["Two cells with opposite strains lie on average 0.16 meV per atom lower than they would if their stress were linear in the strain, so the stresses give no reliable elastic constants. That happens where the structure is a shallow saddle at 0 K, so that a small strain of either sign tips its atoms off their places.", "A linear fit to the stresses all the same gives, in GPa, C₁₁ = 156, C₁₂ = 43.5, C₄₄ = −27.3 (atoms relaxed under strains of about 1%). By those the crystal would be mechanically unstable, but such a fit can't show that it is. These numbers may be far off, and don't count as results.", "The remaining notes are on the crystal's structure and ground state.", "The crystal lies 31 meV per atom above another structure of this formula, one from the Materials Project in space group P2_1/c."]}, "run_times": {"this_property": ["r²SCAN relaxation in a fixed cell for the elastic constants, 3 runs (10 atoms, 5×5×5 k-mesh): from 6 s (1 step) to 22 s (6 steps) on 4 vCPUs (AMD EPYC), summing to 48 s."]}}